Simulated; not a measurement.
{"formula": "Cs2V5O13", "space_group": "I4mm", "property": "magnetic ground state among collinear orders", "method": {"name": "r²SCAN+U (U = 1 eV on V)", "program": "dft", "known_error": "On oxides and halides with a U in our tests, it told rightly whether a magnet has a net moment or is an antiferromagnet in 158 of 184, missed measured ordered moments by 0.3 μB on average, and gave an order to 10 of 11 that really have none. Its competing phases and elements may have used one too. Put on one zero, their energies agreed within 0.13 meV per atom in nine of ten, but about one magnetic run in fifty ended in another state."}, "notes": ["The moments are spins alone, and a site's is that within a sphere whose radius is about 0.4 of its atom's shortest bond.", "A label such as V1 counts that element's sites, in the structure's order.", "A U can give moments to a compound with one d electron that really has none, as it does the metal SrVO₃, and VO₂, whose ions really pair."], "caution": "Some of these results are doubtful; see the notes after them.", "values": {"magnetic_order": "antiferromagnetic", "kind_of_order_is_decided_in_this_method": true, "net_moment_μB_per_formula_unit": 0.0, "site_moments_μB": {"V1": [0.61, -0.61], "V2": [0.03, -0.03], "O1": [0.1, -0.1]}, "list_of_orders": [{"order": "the ground state's order (spins opposed in all of the V1–V1 pairs at 7.81 Å and half at 8.06 Å)", "energy_meV_per_magnetic_atom": -5.3}, {"order": "spins opposed in half of the V1–V1 pairs at 7.81 Å and half at 8.06 Å", "energy_meV_per_magnetic_atom": -2.9}, {"order": "parallel spins", "energy_meV_per_magnetic_atom": 0}, {"order": "spins opposed in none of the V1–V1 pairs at 7.81 Å and all at 8.06 Å", "energy_meV_per_magnetic_atom": 0.1}]}, "structure": {"cell": {"a": 7.812, "c": 11.732}, "sites": [["Cs", "4b", 0, 0.5, 0], ["V", "2a", 0, 0, 0.1046], ["V", "8c", 0.2228, 0.2228, 0.7512], ["O", "2a", 0, 0, 0.9687], ["O", "8c", 0.17, 0.17, 0.1477], ["O", "8c", 0.2147, 0.2147, 0.3745], ["O", "8d", 0.2666, 0, 0.7333]], "relaxed_in": "r²SCAN+U (U = 1 eV on V)", "starting_structure": "a calculated one from the Materials Project"}, "ground_state": {"method": "r²SCAN+U", "program": "dft", "energy_above_hull_meV_per_atom": 0}, "notes_on_the_results": {"notes": ["By their coarse meshes of k-points, the list's energies can be several meV off.", "Spins are opposed in all of the V1–V1 pairs at 7.81 Å and in half at 8.06 Å. The spins form alternating (110) layers, 5.5 Å apart. With its spins parallel, the net moment is 1.00 μB per formula unit, which counts the spin outside the spheres too.", "This is the lowest state found from five collinear starts. The list's distances and energies, per magnetic atom, are from rougher runs with fewer k-points, on the structure relaxed from parallel spins. With the full k-points, and relaxed only where that promised a gain, this state lies 5.3 meV per magnetic atom below parallel spins. Relaxing this order promised next to no gain, so its structure is the one to which the parallel start relaxed. The list leaves out the state without moments, which lies at +481. The atoms that count as magnetic here are 1/5 of the V.", "The electrons with a U may settle in several states, and this is the lowest that a search found in this cell."]}}